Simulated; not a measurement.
{"material": "amorphous Al₀.₇B₀.₃O₀.₉₁N₀.₃₉ on GaN", "family": "amorphous insulators on GaN and silicon carbide", "design": {"channel": "GaN", "host": "Al", "guest": "B", "share": 0.3, "nitrogen": 0.3}, "what": "one periodic stack of amorphous Al₀.₇B₀.₃O₀.₉₁N₀.₃₉ and GaN(0001), with two interfaces", "formula": "Al42Ga120B18H18N146O60", "method": "Quenched from the melt with the learned potential PET-MAD, and partly relaxed in r²SCAN with the channel's inner planes held. The barriers use this stack's line-up, HSE06 edges for the channel, and dielectric-dependent PBE0 edges for the vibrating glass. The channel is two mirrored halves, whose backs are capped with hydrogen and face each other across a gap.", "check_against_measurements": {"summary": "Barriers for holes were compared with 18 photoemission values from three groups, mostly of simple oxides on GaN. A change of insulator within one group's values was 0.63 eV off, against 1.03 eV for predicting no change, but among the metal oxides alone it was hardly better than predicting no change. Barriers for electrons failed the same check (1.6 eV off, no better than no change), and oxynitrides, the interface's own dipole and the other properties are unchecked.", "properties": {"barrier for holes": {"bar": "missed, with an error in a change of 0.63 eV, where 0.5 was allowed and predicting no change gives 1.03", "least_change_taken_as_resolved": "0.65 eV"}}, "failed": {"barrier for electrons": "an error in a change of 1.63 eV, against a bar of 0.50 and 1.60 for predicting no change"}}, "known_limit": "Against 12 measured cases on GaN and SiC, ten of this method's conduction edges were within about 0.8 eV, as often high as low. MgO's was about 3 eV too low, and that of an oxide of Al and Ti 1.5 eV too high. So a change in the barrier for electrons between insulators was no better than predicting none.", "caveats": ["By our own rule, a cell is partly crystallised if its cations' strongest Bragg peak is over half a perfect crystal's. Glassy ones have 0.15 to 0.4 of it, and some lie between.", "The hybrid's gaps of these glasses can miss those of real films by about 2 eV either way. Silica's is 9.9 eV against a measured 8.9 (Afanas'ev and Stesmans, 2000), and MgO's barriers on GaN are 2.3 eV for holes and 0.1 for electrons, against a measured 1.2 and 2.8 (Supardan and colleagues, 2019)."], "against_photoemission": "This very pair wasn't compared. In the check's Al₂O₃ on GaN, the insulator's conduction edge over the channel's valence edge is 0.13 eV above the median of 3 series of measurements (whose values span 0.8 eV), and the barrier for holes is within 0.1 eV of the median of 2 series of measurements (whose values span 0.8 eV). Nitrogen moves the valence edge, and this design may miss by another amount.", "quench_ps": 13.8, "partly_crystallised": false, "strongest_bragg_peak_of_the_cations": 0.295, "barriers_ev": {"electrons": 2.845, "holes": 0.435}, "r2scan_gap_at_one_k_point_ev": 0.846, "largest_force_left_ev_angstrom": 0.063, "structure_from_learned_potential": {"lattice_angstrom": [[9.567, 5.524, 0.0], [-9.567, 5.524, 0.0], [0.0, 0.0, 46.429]], "sites_fractional": [["Ga", 0.9962, 0.503, 0.6034], ["Ga", 0.1685, 0.8329, 0.6045], ["Ga", 0.9995, 0.9966, 0.604], ["Ga", 0.1618, 0.3258, 0.6027], ["Ga", 0.3302, 0.6615, 0.6066], ["Ga", 0.33, 0.1625, 0.6051], ["Ga", 0.4973, 0.4976, 0.6012], ["Ga", 0.6625, 0.8345, 0.6034], ["Ga", 0.4987, 0.0081, 0.603], ["Ga", 0.6623, 0.325, 0.6022], ["Ga", 0.8254, 0.6639, 0.6031], ["Ga", 0.8392, 0.1678, 0.6031], ["N", 0.1665, 0.6647, 0.5909], ["N", 0.327, 0.9973, 0.5887], ["N", 0.1621, 0.1621, 0.5888], ["N", 0.3279, 0.4962, 0.5903], ["N", 0.4933, 0.8333, 0.5916], ["N", 0.4972, 0.3294, 0.5906], ["N", 0.6631, 0.6673, 0.5892], ["N", 0.834, 0.9989, 0.5904], ["N", 0.6745, 0.1663, 0.5891], ["N", 0.8278, 0.4984, 0.5903], ["N", 0.9965, 0.8281, 0.5915], ["N", 0.0001, 0.3377, 0.5908], ["Ga", 0.1676, 0.6671, 0.5487], ["Ga", 0.3322, 0.9998, 0.5478], ["Ga", 0.1665, 0.1658, 0.5477], ["Ga", 0.3321, 0.5001, 0.5481], ["Ga", 0.4983, 0.8331, 0.5489], ["Ga", 0.4988, 0.3318, 0.5481], ["Ga", 0.6667, 0.6672, 0.5475], ["Ga", 0.8339, 0.9999, 0.5481], ["Ga", 0.6677, 0.1661, 0.5475], ["Ga", 0.8328, 0.4999, 0.548], ["Ga", 0.0004, 0.8332, 0.5486], ["Ga", 0.0001, 0.334, 0.5481], ["N", 0.0, 0.5, 0.5346], ["N", 0.1667, 0.8333, 0.5346], ["N", 0.0, 0.0, 0.5346], ["N", 0.1667, 0.3333, 0.5346], ["N", 0.3333, 0.6667, 0.5346], ["N", 0.3333, 0.1667, 0.5346], ["N", 0.5, 0.5, 0.5346], ["N", 0.6667, 0.8333, 0.5346], ["N", 0.5, 0.0, 0.5346], ["N", 0.6667, 0.3333, 0.5346], ["N", 0.8333, 0.6667, 0.5346], ["N", 0.8333, 0.1667, 0.5346], ["Ga", 0.0, 0.5, 0.4924], ["Ga", 0.1667, 0.8333, 0.4924], ["Ga", 0.0, 0.0, 0.4924], ["Ga", 0.1667, 0.3333, 0.4924], ["Ga", 0.3333, 0.6667, 0.4924], ["Ga", 0.3333, 0.1667, 0.4924], ["Ga", 0.5, 0.5, 0.4924], ["Ga", 0.6667, 0.8333, 0.4924], ["Ga", 0.5, 0.0, 0.4924], ["Ga", 0.6667, 0.3333, 0.4924], ["Ga", 0.8333, 0.6667, 0.4924], ["Ga", 0.8333, 0.1667, 0.4924], ["N", 0.1667, 0.6667, 0.4786], ["N", 0.3333, 1.0, 0.4786], ["N", 0.1667, 0.1667, 0.4786], ["N", 0.3333, 0.5, 0.4786], ["N", 0.5, 0.8333, 0.4786], ["N", 0.5, 0.3333, 0.4786], ["N", 0.6667, 0.6667, 0.4786], ["N", 0.8333, 1.0, 0.4786], ["N", 0.6667, 0.1667, 0.4786], ["N", 0.8333, 0.5, 0.4786], ["N", 0.0, 0.8333, 0.4786], ["N", 1.0, 0.3333, 0.4786], ["Ga", 0.1667, 0.6667, 0.4365], ["Ga", 0.3333, 1.0, 0.4365], ["Ga", 0.1667, 0.1667, 0.4365], ["Ga", 0.3333, 0.5, 0.4365], ["Ga", 0.5, 0.8333, 0.4365], ["Ga", 0.5, 0.3333, 0.4365], ["Ga", 0.6667, 0.6667, 0.4365], ["Ga", 0.8333, 1.0, 0.4365], ["Ga", 0.6667, 0.1667, 0.4365], ["Ga", 0.8333, 0.5, 0.4365], ["Ga", 0.0, 0.8333, 0.4365], ["Ga", 1.0, 0.3333, 0.4365], ["N", 0.0, 0.5, 0.4227], ["N", 0.1667, 0.8333, 0.4227], ["N", 0.0, 0.0, 0.4227], ["N", 0.1667, 0.3333, 0.4227], ["N", 0.3333, 0.6667, 0.4227], ["N", 0.3333, 0.1667, 0.4227], ["N", 0.5, 0.5, 0.4227], ["N", 0.6667, 0.8333, 0.4227], ["N", 0.5, 0.0, 0.4227], ["N", 0.6667, 0.3333, 0.4227], ["N", 0.8333, 0.6667, 0.4227], ["N", 0.8333, 0.1667, 0.4227], ["Ga", 0.0, 0.5, 0.3806], ["Ga", 0.1667, 0.8333, 0.3806], ["Ga", 0.0, 0.0, 0.3806], ["Ga", 0.1667, 0.3333, 0.3806], ["Ga", 0.3333, 0.6667, 0.3806], ["Ga", 0.3333, 0.1667, 0.3806], ["Ga", 0.5, 0.5, 0.3806], ["Ga", 0.6667, 0.8333, 0.3806], ["Ga", 0.5, 0.0, 0.3806], ["Ga", 0.6667, 0.3333, 0.3806], ["Ga", 0.8333, 0.6667, 0.3806], ["Ga", 0.8333, 0.1667, 0.3806], ["N", 0.1667, 0.6667, 0.3668], ["N", 0.3333, 1.0, 0.3668], ["N", 0.1667, 0.1667, 0.3668], ["N", 0.3333, 0.5, 0.3668], ["N", 0.5, 0.8333, 0.3668], ["N", 0.5, 0.3333, 0.3668], ["N", 0.6667, 0.6667, 0.3668], ["N", 0.8333, 1.0, 0.3668], ["N", 0.6667, 0.1667, 0.3668], ["N", 0.8333, 0.5, 0.3668], ["N", 0.0, 0.8333, 0.3668], ["N", 1.0, 0.3333, 0.3668], ["H", 0.3333, 1.0, 0.3448], ["H", 0.1667, 0.1667, 0.3448], ["H", 0.3333, 0.5, 0.3448], ["H", 0.5, 0.8333, 0.3448], ["H", 0.6667, 0.6667, 0.3448], ["H", 0.6667, 0.1667, 0.3448], ["H", 0.8333, 0.5, 0.3448], ["H", 0.0, 0.8333, 0.3448], ["H", 1.0, 0.3333, 0.3448], ["Ga", 0.0109, 0.5061, 0.0024], ["Ga", 0.1737, 0.8403, 0.9985], ["Ga", 0.0158, 0.0173, 0.0013], ["Ga", 0.1887, 0.3558, 0.001], ["Ga", 0.3492, 0.6901, 0.0001], ["Ga", 0.3434, 0.1712, 0.9988], ["Ga", 0.5075, 0.5093, 0.0011], ["Ga", 0.6766, 0.8387, 0.9996], ["Ga", 0.5118, 0.0061, 0.9985], ["Ga", 0.6775, 0.3358, 0.0006], ["Ga", 0.842, 0.6704, 0.0008], ["Ga", 0.8455, 0.1714, 0.9989], ["N", 0.1725, 0.6765, 0.0144], ["N", 0.3401, 0.0018, 0.0128], ["N", 0.1799, 0.1813, 0.0138], ["N", 0.3483, 0.5199, 0.0153], ["N", 0.5175, 0.8448, 0.015], ["N", 0.5097, 0.34, 0.0125], ["N", 0.6763, 0.6719, 0.0138], ["N", 0.8441, 0.0045, 0.0135], ["N", 0.6783, 0.1718, 0.0142], ["N", 0.8416, 0.5043, 0.0145], ["N", 0.0092, 0.8443, 0.0126], ["N", 0.0115, 0.3391, 0.0139], ["Ga", 0.1679, 0.6684, 0.0562], ["Ga", 0.3344, 0.9997, 0.0552], ["Ga", 0.1688, 0.1689, 0.056], ["Ga", 0.3352, 0.5029, 0.0566], ["Ga", 0.5022, 0.8348, 0.0561], ["Ga", 0.5012, 0.3339, 0.0554], ["Ga", 0.6676, 0.6676, 0.056], ["Ga", 0.834, 0.0004, 0.0559], ["Ga", 0.6677, 0.1664, 0.0557], ["Ga", 0.8339, 0.5, 0.0564], ["Ga", 0.0017, 0.8347, 0.0558], ["Ga", 0.0009, 0.3332, 0.056], ["N", 0.0, 0.5, 0.0697], ["N", 0.1667, 0.8333, 0.0697], ["N", 0.0, 0.0, 0.0697], ["N", 0.1667, 0.3333, 0.0697], ["N", 0.3333, 0.6667, 0.0697], ["N", 0.3333, 0.1667, 0.0697], ["N", 0.5, 0.5, 0.0697], ["N", 0.6667, 0.8333, 0.0697], ["N", 0.5, 0.0, 0.0697], ["N", 0.6667, 0.3333, 0.0697], ["N", 0.8333, 0.6667, 0.0697], ["N", 0.8333, 0.1667, 0.0697], ["Ga", 0.0, 0.5, 0.1119], ["Ga", 0.1667, 0.8333, 0.1119], ["Ga", 0.0, 0.0, 0.1119], ["Ga", 0.1667, 0.3333, 0.1119], ["Ga", 0.3333, 0.6667, 0.1119], ["Ga", 0.3333, 0.1667, 0.1119], ["Ga", 0.5, 0.5, 0.1119], ["Ga", 0.6667, 0.8333, 0.1119], ["Ga", 0.5, 0.0, 0.1119], ["Ga", 0.6667, 0.3333, 0.1119], ["Ga", 0.8333, 0.6667, 0.1119], ["Ga", 0.8333, 0.1667, 0.1119], ["N", 0.1667, 0.6667, 0.1257], ["N", 0.3333, 1.0, 0.1257], ["N", 0.1667, 0.1667, 0.1257], ["N", 0.3333, 0.5, 0.1257], ["N", 0.5, 0.8333, 0.1257], ["N", 0.5, 0.3333, 0.1257], ["N", 0.6667, 0.6667, 0.1257], ["N", 0.8333, 1.0, 0.1257], ["N", 0.6667, 0.1667, 0.1257], ["N", 0.8333, 0.5, 0.1257], ["N", 0.0, 0.8333, 0.1257], ["N", 1.0, 0.3333, 0.1257], ["Ga", 0.1667, 0.6667, 0.1678], ["Ga", 0.3333, 1.0, 0.1678], ["Ga", 0.1667, 0.1667, 0.1678], ["Ga", 0.3333, 0.5, 0.1678], ["Ga", 0.5, 0.8333, 0.1678], ["Ga", 0.5, 0.3333, 0.1678], ["Ga", 0.6667, 0.6667, 0.1678], ["Ga", 0.8333, 1.0, 0.1678], ["Ga", 0.6667, 0.1667, 0.1678], ["Ga", 0.8333, 0.5, 0.1678], ["Ga", 0.0, 0.8333, 0.1678], ["Ga", 1.0, 0.3333, 0.1678], ["N", 0.0, 0.5, 0.1816], ["N", 0.1667, 0.8333, 0.1816], ["N", 0.0, 0.0, 0.1816], ["N", 0.1667, 0.3333, 0.1816], ["N", 0.3333, 0.6667, 0.1816], ["N", 0.3333, 0.1667, 0.1816], ["N", 0.5, 0.5, 0.1816], ["N", 0.6667, 0.8333, 0.1816], ["N", 0.5, 0.0, 0.1816], ["N", 0.6667, 0.3333, 0.1816], ["N", 0.8333, 0.6667, 0.1816], ["N", 0.8333, 0.1667, 0.1816], ["Ga", 0.0, 0.5, 0.2238], ["Ga", 0.1667, 0.8333, 0.2238], ["Ga", 0.0, 0.0, 0.2238], ["Ga", 0.1667, 0.3333, 0.2238], ["Ga", 0.3333, 0.6667, 0.2238], ["Ga", 0.3333, 0.1667, 0.2238], ["Ga", 0.5, 0.5, 0.2238], ["Ga", 0.6667, 0.8333, 0.2238], ["Ga", 0.5, 0.0, 0.2238], ["Ga", 0.6667, 0.3333, 0.2238], ["Ga", 0.8333, 0.6667, 0.2238], ["Ga", 0.8333, 0.1667, 0.2238], ["N", 0.1667, 0.6667, 0.2375], ["N", 0.3333, 1.0, 0.2375], ["N", 0.1667, 0.1667, 0.2375], ["N", 0.3333, 0.5, 0.2375], ["N", 0.5, 0.8333, 0.2375], ["N", 0.5, 0.3333, 0.2375], ["N", 0.6667, 0.6667, 0.2375], ["N", 0.8333, 1.0, 0.2375], ["N", 0.6667, 0.1667, 0.2375], ["N", 0.8333, 0.5, 0.2375], ["N", 0.0, 0.8333, 0.2375], ["N", 1.0, 0.3333, 0.2375], ["H", 0.3333, 1.0, 0.2595], ["H", 0.1667, 0.1667, 0.2595], ["H", 0.3333, 0.5, 0.2595], ["H", 0.5, 0.8333, 0.2595], ["H", 0.6667, 0.6667, 0.2595], ["H", 0.6667, 0.1667, 0.2595], ["H", 0.8333, 0.5, 0.2595], ["H", 0.0, 0.8333, 0.2595], ["H", 1.0, 0.3333, 0.2595], ["O", 0.1029, 0.9509, 0.7397], ["Al", 0.4939, 0.4555, 0.8877], ["Al", 0.2231, 0.2824, 0.8955], ["O", 0.3275, 0.1542, 0.9609], ["Al", 0.191, 0.0536, 0.9383], ["Al", 0.8633, 0.4962, 0.9474], ["Al", 0.5768, 0.6934, 0.7255], ["N", 0.9891, 0.5012, 0.7371], ["N", 0.4805, 0.2866, 0.8766], ["O", 0.0041, 0.8012, 0.6992], ["N", 0.8622, 0.1592, 0.9579], ["O", 0.5826, 0.9338, 0.8652], ["Al", 0.6433, 0.661, 0.6578], ["O", 0.1938, 0.491, 0.7192], ["O", 0.8187, 0.0688, 0.8038], ["O", 0.0085, 0.2758, 0.6871], ["Al", 0.6458, 0.3288, 0.7109], ["N", 0.5513, 0.1208, 0.827], ["Al", 0.7066, 0.6813, 0.9401], ["O", 0.4535, 0.56, 0.7449], ["O", 0.1034, 0.7402, 0.7794], ["Al", 0.4953, 0.9087, 0.7509], ["Al", 0.8873, 0.2326, 0.8228], ["Al", 0.8283, 0.9902, 0.6599], ["O", 0.222, 0.9914, 0.6925], ["N", 0.2721, 0.1367, 0.6442], ["Al", 0.1602, 0.6613, 0.6595], ["Al", 0.0828, 0.2938, 0.7219], ["Al", 0.6998, 0.1659, 0.9461], ["B", 0.3428, 0.3167, 0.7113], ["O", 0.9633, 0.2391, 0.7523], ["N", 0.215, 0.2427, 0.726], ["O", 0.0937, 0.8786, 0.8278], ["O", 0.6261, 0.8738, 0.7358], ["O", 0.355, 0.7463, 0.7548], ["O", 0.4953, 0.8433, 0.92], ["Al", 0.9005, 0.8432, 0.7491], ["O", 0.0984, 0.865, 0.9536], ["O", 0.5681, 0.5674, 0.855], ["B", 0.0149, 0.2531, 0.6595], ["O", 0.8873, 0.9962, 0.7404], ["N", 0.7777, 0.4936, 0.6964], ["Al", 0.1641, 0.7801, 0.8158], ["B", 0.0995, 0.5404, 0.7179], ["N", 0.2413, 0.1298, 0.9021], ["N", 0.0062, 0.4272, 0.8731], ["O", 0.4643, 0.3012, 0.7203], ["N", 0.058, 0.2831, 0.9065], ["O", 0.5336, 0.031, 0.7806], ["Al", 0.8769, 0.1866, 0.8897], ["B", 0.4782, 0.0034, 0.8083], ["O", 0.7969, 0.8379, 0.8442], ["O", 0.7597, 0.7731, 0.7231], ["Al", 0.0702, 0.8901, 0.6648], ["Al", 0.8627, 0.4976, 0.819], ["Al", 0.8876, 0.5068, 0.8766], ["O", 0.4667, 0.9161, 0.6802], ["B", 0.599, 0.1964, 0.6556], ["B", 0.9674, 0.6874, 0.7768], ["O", 0.3128, 0.4057, 0.8684], ["B", 0.3661, 0.4456, 0.9472], ["N", 0.2228, 0.4049, 0.9598], ["B", 0.4151, 0.7609, 0.8237], ["Al", 0.3337, 0.0168, 0.6585], ["Al", 0.9216, 0.82, 0.8203], ["Al", 0.202, 0.1279, 0.7548], ["N", 0.498, 0.091, 0.6376], ["Al", 0.9303, 0.6089, 0.7178], ["O", 0.4978, 0.5279, 0.9603], ["O", 0.8671, 0.6465, 0.8609], ["N", 0.3162, 0.6371, 0.6495], ["O", 0.1776, 0.5459, 0.9111], ["Al", 0.5836, 0.2883, 0.8456], ["O", 0.7884, 0.637, 0.6446], ["O", 0.0526, 0.5949, 0.8272], ["N", 0.3214, 0.623, 0.834], ["O", 0.1081, 0.6319, 0.6958], ["B", 0.5215, 0.0358, 0.6979], ["O", 0.8068, 0.9995, 0.9054], ["N", 0.8468, 0.6518, 0.9595], ["B", 0.4807, 0.381, 0.805], ["O", 0.7132, 0.8293, 0.9598], ["O", 0.9056, 0.8914, 0.7859], ["O", 0.4931, 0.5201, 0.6408], ["N", 0.1808, 0.8331, 0.646], ["O", 0.3707, 0.4128, 0.9191], ["O", 0.7256, 0.3311, 0.9612], ["O", 0.6507, 0.6195, 0.9044], ["Al", 0.9831, 0.3955, 0.7675], ["O", 0.7811, 0.978, 0.6949], ["Al", 0.203, 0.5757, 0.9474], ["O", 0.696, 0.3307, 0.6429], ["O", 0.8481, 0.494, 0.9118], ["O", 0.0449, 0.0805, 0.9537], ["Al", 0.4047, 0.5188, 0.8393], ["O", 0.3816, 0.032, 0.8816], ["O", 0.8848, 0.1661, 0.6443], ["O", 0.0268, 0.5191, 0.9616], ["N", 0.3745, 0.4052, 0.8072], ["O", 0.5429, 0.6789, 0.6874], ["O", 0.8963, 0.8381, 0.9282], ["N", 0.8438, 0.3419, 0.7966], ["Al", 0.8187, 0.4978, 0.6592], ["B", 0.7663, 0.9223, 0.7222], ["Al", 0.05, 0.2507, 0.9462], ["N", 0.5888, 0.3603, 0.8069], ["O", 0.7137, 0.1605, 0.9074], ["Al", 0.1929, 0.3354, 0.7972], ["N", 0.5427, 0.0043, 0.9593], ["O", 0.5547, 0.8146, 0.817], ["O", 0.37, 0.3991, 0.6886], ["O", 0.4885, 0.0213, 0.7258], ["Al", 0.737, 0.6867, 0.8685], ["N", 0.1519, 0.2893, 0.645], ["O", 0.0762, 0.3345, 0.8239], ["B", 0.9568, 0.7868, 0.9469], ["Al", 0.6426, 0.2379, 0.7894], ["O", 0.8316, 0.128, 0.854], ["O", 0.3706, 0.1667, 0.7644], ["N", 0.3648, 0.8678, 0.8213], ["B", 0.0849, 0.4279, 0.8975], ["B", 0.3687, 0.1497, 0.8872], ["B", 0.1516, 0.1475, 0.6477], ["N", 0.3421, 0.7396, 0.9616], ["Al", 0.1334, 0.5048, 0.8422], ["Al", 0.9248, 0.0721, 0.7753], ["Al", 0.6327, 0.9701, 0.9011], ["Al", 0.4563, 0.9821, 0.8558], ["B", 0.4753, 0.2433, 0.7468], ["O", 0.9877, 0.5337, 0.6439], ["O", 0.8722, 0.6447, 0.8003], ["B", 0.1203, 0.917, 0.7125], ["O", 0.7688, 0.3912, 0.8495], ["O", 0.173, 0.4573, 0.7755], ["N", 0.6675, 0.8352, 0.6441], ["B", 0.4605, 0.8638, 0.9472], ["N", 0.5931, 0.1778, 0.6861], ["O", 0.6156, 0.2811, 0.7503], ["O", 0.1139, 0.1609, 0.783], ["Al", 0.4959, 0.7866, 0.6662], ["Al", 0.7119, 0.9443, 0.8359], ["Al", 0.8555, 0.9797, 0.9409], ["O", 0.9048, 0.6837, 0.7504], ["Al", 0.3078, 0.5744, 0.752], ["Al", 0.3277, 0.4651, 0.6595], ["N", 0.0081, 0.0076, 0.6488]]}, "structure_after_r2scan": {"lattice_angstrom": [[9.567, 5.524, 0.0], [-9.567, 5.524, 0.0], [0.0, 0.0, 46.429]], "sites_fractional": [["Ga", 0.9911, 0.5009, 0.6038], ["Ga", 0.1644, 0.8307, 0.6051], ["Ga", 0.9949, 0.9952, 0.6048], ["Ga", 0.1586, 0.3238, 0.6034], ["Ga", 0.3246, 0.6592, 0.6071], ["Ga", 0.3275, 0.1585, 0.6067], ["Ga", 0.493, 0.4959, 0.602], ["Ga", 0.6576, 0.8318, 0.6039], ["Ga", 0.4949, 0.0074, 0.6031], ["Ga", 0.6587, 0.3238, 0.6025], ["Ga", 0.8205, 0.6619, 0.6036], ["Ga", 0.8351, 0.1657, 0.6032], ["N", 0.1617, 0.6625, 0.591], ["N", 0.3226, 0.9949, 0.5887], ["N", 0.1592, 0.1603, 0.5894], ["N", 0.3243, 0.4947, 0.5906], ["N", 0.4891, 0.8317, 0.5918], ["N", 0.4933, 0.3278, 0.591], ["N", 0.6587, 0.6652, 0.5894], ["N", 0.8297, 0.9966, 0.5904], ["N", 0.6714, 0.1656, 0.5891], ["N", 0.824, 0.4972, 0.5902], ["N", 0.9923, 0.8269, 0.5919], ["N", 0.9971, 0.336, 0.591], ["Ga", 0.1671, 0.6669, 0.5489], ["Ga", 0.3314, 0.9997, 0.548], ["Ga", 0.1662, 0.1656, 0.5483], ["Ga", 0.3316, 0.4998, 0.5484], ["Ga", 0.4977, 0.8329, 0.5491], ["Ga", 0.4981, 0.3316, 0.5485], ["Ga", 0.6661, 0.6669, 0.5478], ["Ga", 0.8334, 0.9995, 0.5483], ["Ga", 0.6675, 0.1662, 0.5476], ["Ga", 0.8324, 0.5, 0.5481], ["Ga", 0.9998, 0.8331, 0.549], ["Ga", 1.0, 0.334, 0.5484], ["N", 0.0, 0.5, 0.5346], ["N", 0.1667, 0.8333, 0.5346], ["N", 0.0, 0.0, 0.5346], ["N", 0.1667, 0.3333, 0.5346], ["N", 0.3333, 0.6667, 0.5346], ["N", 0.3333, 0.1667, 0.5346], ["N", 0.5, 0.5, 0.5346], ["N", 0.6667, 0.8333, 0.5346], ["N", 0.5, 0.0, 0.5346], ["N", 0.6667, 0.3333, 0.5346], ["N", 0.8333, 0.6667, 0.5346], ["N", 0.8333, 0.1667, 0.5346], ["Ga", 0.0, 0.5, 0.4924], ["Ga", 0.1667, 0.8333, 0.4924], ["Ga", 0.0, 0.0, 0.4924], ["Ga", 0.1667, 0.3333, 0.4924], ["Ga", 0.3333, 0.6667, 0.4924], ["Ga", 0.3333, 0.1667, 0.4924], ["Ga", 0.5, 0.5, 0.4924], ["Ga", 0.6667, 0.8333, 0.4924], ["Ga", 0.5, 0.0, 0.4924], ["Ga", 0.6667, 0.3333, 0.4924], ["Ga", 0.8333, 0.6667, 0.4924], ["Ga", 0.8333, 0.1667, 0.4924], ["N", 0.1667, 0.6667, 0.4786], ["N", 0.3333, 1.0, 0.4786], ["N", 0.1667, 0.1667, 0.4786], ["N", 0.3333, 0.5, 0.4786], ["N", 0.5, 0.8333, 0.4786], ["N", 0.5, 0.3333, 0.4786], ["N", 0.6667, 0.6667, 0.4786], ["N", 0.8333, 1.0, 0.4786], ["N", 0.6667, 0.1667, 0.4786], ["N", 0.8333, 0.5, 0.4786], ["N", 0.0, 0.8333, 0.4786], ["N", 1.0, 0.3333, 0.4786], ["Ga", 0.1667, 0.6667, 0.4365], ["Ga", 0.3333, 1.0, 0.4365], ["Ga", 0.1667, 0.1667, 0.4365], ["Ga", 0.3333, 0.5, 0.4365], ["Ga", 0.5, 0.8333, 0.4365], ["Ga", 0.5, 0.3333, 0.4365], ["Ga", 0.6667, 0.6667, 0.4365], ["Ga", 0.8333, 1.0, 0.4365], ["Ga", 0.6667, 0.1667, 0.4365], ["Ga", 0.8333, 0.5, 0.4365], ["Ga", 0.0, 0.8333, 0.4365], ["Ga", 1.0, 0.3333, 0.4365], ["N", 0.0, 0.5, 0.4227], ["N", 0.1667, 0.8333, 0.4227], ["N", 0.0, 0.0, 0.4227], ["N", 0.1667, 0.3333, 0.4227], ["N", 0.3333, 0.6667, 0.4227], ["N", 0.3333, 0.1667, 0.4227], ["N", 0.5, 0.5, 0.4227], ["N", 0.6667, 0.8333, 0.4227], ["N", 0.5, 0.0, 0.4227], ["N", 0.6667, 0.3333, 0.4227], ["N", 0.8333, 0.6667, 0.4227], ["N", 0.8333, 0.1667, 0.4227], ["Ga", 0.0, 0.5, 0.3806], ["Ga", 0.1667, 0.8333, 0.3806], ["Ga", 0.0, 0.0, 0.3806], ["Ga", 0.1667, 0.3333, 0.3806], ["Ga", 0.3333, 0.6667, 0.3806], ["Ga", 0.3333, 0.1667, 0.3806], ["Ga", 0.5, 0.5, 0.3806], ["Ga", 0.6667, 0.8333, 0.3806], ["Ga", 0.5, 0.0, 0.3806], ["Ga", 0.6667, 0.3333, 0.3806], ["Ga", 0.8333, 0.6667, 0.3806], ["Ga", 0.8333, 0.1667, 0.3806], ["N", 0.1667, 0.6667, 0.3668], ["N", 0.3333, 1.0, 0.3668], ["N", 0.1667, 0.1667, 0.3668], ["N", 0.3333, 0.5, 0.3668], ["N", 0.5, 0.8333, 0.3668], ["N", 0.5, 0.3333, 0.3668], ["N", 0.6667, 0.6667, 0.3668], ["N", 0.8333, 1.0, 0.3668], ["N", 0.6667, 0.1667, 0.3668], ["N", 0.8333, 0.5, 0.3668], ["N", 0.0, 0.8333, 0.3668], ["N", 1.0, 0.3333, 0.3668], ["H", 0.3333, 1.0, 0.3448], ["H", 0.1667, 0.1667, 0.3448], ["H", 0.3333, 0.5, 0.3448], ["H", 0.5, 0.8333, 0.3448], ["H", 0.6667, 0.6667, 0.3448], ["H", 0.6667, 0.1667, 0.3448], ["H", 0.8333, 0.5, 0.3448], ["H", 0.0, 0.8333, 0.3448], ["H", 1.0, 0.3333, 0.3448], ["Ga", 0.0074, 0.5024, 0.0024], ["Ga", 0.1704, 0.836, 0.9981], ["Ga", 0.0125, 0.0138, 0.0002], ["Ga", 0.1848, 0.3518, 0.0012], ["Ga", 0.3455, 0.686, 1.0], ["Ga", 0.3386, 0.166, 0.9993], ["Ga", 0.5034, 0.5054, 0.0009], ["Ga", 0.6736, 0.8344, 0.9996], ["Ga", 0.5078, 0.0019, 0.9985], ["Ga", 0.6741, 0.3314, 0.0003], ["Ga", 0.8381, 0.6662, 0.0007], ["Ga", 0.8409, 0.1662, 0.999], ["N", 0.1692, 0.6725, 0.0145], ["N", 0.3369, 0.9975, 0.0132], ["N", 0.1761, 0.1776, 0.014], ["N", 0.3452, 0.5164, 0.0153], ["N", 0.5141, 0.8407, 0.0149], ["N", 0.5066, 0.3362, 0.0123], ["N", 0.6726, 0.6675, 0.0139], ["N", 0.841, 0.0003, 0.0137], ["N", 0.6747, 0.168, 0.0142], ["N", 0.8384, 0.5004, 0.0145], ["N", 0.0058, 0.8407, 0.0125], ["N", 0.0078, 0.3354, 0.0139], ["Ga", 0.1674, 0.6682, 0.0561], ["Ga", 0.3338, 0.9988, 0.0552], ["Ga", 0.1679, 0.1682, 0.0559], ["Ga", 0.3348, 0.5026, 0.0565], ["Ga", 0.5019, 0.8344, 0.0559], ["Ga", 0.5008, 0.3335, 0.0553], ["Ga", 0.6671, 0.6671, 0.0558], ["Ga", 0.8338, 0.9998, 0.0557], ["Ga", 0.6673, 0.166, 0.0556], ["Ga", 0.8335, 0.4996, 0.0562], ["Ga", 0.0013, 0.8347, 0.0554], ["Ga", 0.0005, 0.3328, 0.0559], ["N", 0.0, 0.5, 0.0697], ["N", 0.1667, 0.8333, 0.0697], ["N", 0.0, 0.0, 0.0697], ["N", 0.1667, 0.3333, 0.0697], ["N", 0.3333, 0.6667, 0.0697], ["N", 0.3333, 0.1667, 0.0697], ["N", 0.5, 0.5, 0.0697], ["N", 0.6667, 0.8333, 0.0697], ["N", 0.5, 0.0, 0.0697], ["N", 0.6667, 0.3333, 0.0697], ["N", 0.8333, 0.6667, 0.0697], ["N", 0.8333, 0.1667, 0.0697], ["Ga", 0.0, 0.5, 0.1119], ["Ga", 0.1667, 0.8333, 0.1119], ["Ga", 0.0, 0.0, 0.1119], ["Ga", 0.1667, 0.3333, 0.1119], ["Ga", 0.3333, 0.6667, 0.1119], ["Ga", 0.3333, 0.1667, 0.1119], ["Ga", 0.5, 0.5, 0.1119], ["Ga", 0.6667, 0.8333, 0.1119], ["Ga", 0.5, 0.0, 0.1119], ["Ga", 0.6667, 0.3333, 0.1119], ["Ga", 0.8333, 0.6667, 0.1119], ["Ga", 0.8333, 0.1667, 0.1119], ["N", 0.1667, 0.6667, 0.1257], ["N", 0.3333, 1.0, 0.1257], ["N", 0.1667, 0.1667, 0.1257], ["N", 0.3333, 0.5, 0.1257], ["N", 0.5, 0.8333, 0.1257], ["N", 0.5, 0.3333, 0.1257], ["N", 0.6667, 0.6667, 0.1257], ["N", 0.8333, 1.0, 0.1257], ["N", 0.6667, 0.1667, 0.1257], ["N", 0.8333, 0.5, 0.1257], ["N", 0.0, 0.8333, 0.1257], ["N", 1.0, 0.3333, 0.1257], ["Ga", 0.1667, 0.6667, 0.1678], ["Ga", 0.3333, 1.0, 0.1678], ["Ga", 0.1667, 0.1667, 0.1678], ["Ga", 0.3333, 0.5, 0.1678], ["Ga", 0.5, 0.8333, 0.1678], ["Ga", 0.5, 0.3333, 0.1678], ["Ga", 0.6667, 0.6667, 0.1678], ["Ga", 0.8333, 1.0, 0.1678], ["Ga", 0.6667, 0.1667, 0.1678], ["Ga", 0.8333, 0.5, 0.1678], ["Ga", 0.0, 0.8333, 0.1678], ["Ga", 1.0, 0.3333, 0.1678], ["N", 0.0, 0.5, 0.1816], ["N", 0.1667, 0.8333, 0.1816], ["N", 0.0, 0.0, 0.1816], ["N", 0.1667, 0.3333, 0.1816], ["N", 0.3333, 0.6667, 0.1816], ["N", 0.3333, 0.1667, 0.1816], ["N", 0.5, 0.5, 0.1816], ["N", 0.6667, 0.8333, 0.1816], ["N", 0.5, 0.0, 0.1816], ["N", 0.6667, 0.3333, 0.1816], ["N", 0.8333, 0.6667, 0.1816], ["N", 0.8333, 0.1667, 0.1816], ["Ga", 0.0, 0.5, 0.2238], ["Ga", 0.1667, 0.8333, 0.2238], ["Ga", 0.0, 0.0, 0.2238], ["Ga", 0.1667, 0.3333, 0.2238], ["Ga", 0.3333, 0.6667, 0.2238], ["Ga", 0.3333, 0.1667, 0.2238], ["Ga", 0.5, 0.5, 0.2238], ["Ga", 0.6667, 0.8333, 0.2238], ["Ga", 0.5, 0.0, 0.2238], ["Ga", 0.6667, 0.3333, 0.2238], ["Ga", 0.8333, 0.6667, 0.2238], ["Ga", 0.8333, 0.1667, 0.2238], ["N", 0.1667, 0.6667, 0.2375], ["N", 0.3333, 1.0, 0.2375], ["N", 0.1667, 0.1667, 0.2375], ["N", 0.3333, 0.5, 0.2375], ["N", 0.5, 0.8333, 0.2375], ["N", 0.5, 0.3333, 0.2375], ["N", 0.6667, 0.6667, 0.2375], ["N", 0.8333, 1.0, 0.2375], ["N", 0.6667, 0.1667, 0.2375], ["N", 0.8333, 0.5, 0.2375], ["N", 0.0, 0.8333, 0.2375], ["N", 1.0, 0.3333, 0.2375], ["H", 0.3333, 1.0, 0.2595], ["H", 0.1667, 0.1667, 0.2595], ["H", 0.3333, 0.5, 0.2595], ["H", 0.5, 0.8333, 0.2595], ["H", 0.6667, 0.6667, 0.2595], ["H", 0.6667, 0.1667, 0.2595], ["H", 0.8333, 0.5, 0.2595], ["H", 0.0, 0.8333, 0.2595], ["H", 1.0, 0.3333, 0.2595], ["O", 0.0901, 0.9448, 0.7399], ["Al", 0.4788, 0.4404, 0.8879], ["Al", 0.212, 0.2626, 0.8962], ["O", 0.3149, 0.1389, 0.9618], ["Al", 0.1807, 0.0381, 0.9388], ["Al", 0.8576, 0.4891, 0.9471], ["Al", 0.5602, 0.6857, 0.7264], ["N", 0.9704, 0.4908, 0.7372], ["N", 0.4697, 0.2719, 0.8785], ["O", 0.9943, 0.8014, 0.6985], ["N", 0.8552, 0.1507, 0.9582], ["O", 0.567, 0.9192, 0.8649], ["Al", 0.6331, 0.6569, 0.6591], ["O", 0.1744, 0.4803, 0.7187], ["O", 0.7922, 0.0561, 0.803], ["O", 0.992, 0.2617, 0.6874], ["Al", 0.6282, 0.3261, 0.7116], ["N", 0.527, 0.1026, 0.827], ["Al", 0.701, 0.6739, 0.9389], ["O", 0.4364, 0.5512, 0.7455], ["O", 0.0827, 0.7214, 0.7807], ["Al", 0.4773, 0.8985, 0.7508], ["Al", 0.8577, 0.2207, 0.8231], ["Al", 0.816, 0.9869, 0.6608], ["O", 0.2177, 0.9864, 0.6937], ["N", 0.2587, 0.1248, 0.6451], ["Al", 0.1483, 0.6566, 0.6602], ["Al", 0.0646, 0.2843, 0.7227], ["Al", 0.6941, 0.158, 0.9455], ["B", 0.3264, 0.3107, 0.7121], ["O", 0.9432, 0.2307, 0.7525], ["N", 0.1984, 0.2352, 0.7263], ["O", 0.0663, 0.8615, 0.8285], ["O", 0.6112, 0.8648, 0.7372], ["O", 0.3343, 0.7362, 0.7512], ["O", 0.4918, 0.8352, 0.9203], ["Al", 0.8868, 0.838, 0.7478], ["O", 0.0896, 0.8526, 0.9539], ["O", 0.5435, 0.5523, 0.8554], ["B", 0.0041, 0.2471, 0.6597], ["O", 0.8732, 0.9915, 0.739], ["N", 0.7607, 0.4901, 0.6966], ["Al", 0.1369, 0.7609, 0.8176], ["B", 0.08, 0.5298, 0.7181], ["N", 0.2287, 0.1104, 0.9029], ["N", 0.9896, 0.3991, 0.8747], ["O", 0.4478, 0.2961, 0.7213], ["N", 0.05, 0.2651, 0.9075], ["O", 0.5059, 0.0141, 0.7806], ["Al", 0.8722, 0.18, 0.8882], ["B", 0.4518, 0.9859, 0.8083], ["O", 0.7765, 0.8175, 0.8431], ["O", 0.7434, 0.7662, 0.7223], ["Al", 0.07, 0.8958, 0.6648], ["Al", 0.8228, 0.4859, 0.8215], ["Al", 0.8664, 0.4725, 0.8764], ["O", 0.4476, 0.9161, 0.679], ["B", 0.5883, 0.1973, 0.6555], ["B", 0.9483, 0.6749, 0.7769], ["O", 0.2948, 0.3858, 0.8692], ["B", 0.3575, 0.4354, 0.9473], ["N", 0.2152, 0.397, 0.9602], ["B", 0.3907, 0.742, 0.8239], ["Al", 0.331, 0.0076, 0.6602], ["Al", 0.9004, 0.8126, 0.8177], ["Al", 0.1851, 0.1211, 0.7554], ["N", 0.4889, 0.0936, 0.6369], ["Al", 0.9156, 0.6012, 0.718], ["O", 0.4892, 0.5189, 0.9604], ["O", 0.819, 0.5907, 0.8568], ["N", 0.3057, 0.6341, 0.6499], ["O", 0.1703, 0.5299, 0.9111], ["Al", 0.5671, 0.2652, 0.8474], ["O", 0.7772, 0.6328, 0.6446], ["O", 0.0237, 0.5786, 0.8299], ["N", 0.2963, 0.6037, 0.8344], ["O", 0.0891, 0.6234, 0.6962], ["B", 0.5112, 0.0358, 0.6978], ["O", 0.7973, 0.9884, 0.9054], ["N", 0.8381, 0.6425, 0.9596], ["B", 0.4658, 0.3703, 0.8075], ["O", 0.7079, 0.8202, 0.96], ["O", 0.8859, 0.8853, 0.7844], ["O", 0.4839, 0.517, 0.6415], ["N", 0.1744, 0.8289, 0.6465], ["O", 0.3605, 0.3973, 0.9197], ["O", 0.7212, 0.3243, 0.961], ["O", 0.6418, 0.6076, 0.9037], ["Al", 0.9607, 0.3857, 0.7683], ["O", 0.754, 0.9708, 0.6948], ["Al", 0.1963, 0.5673, 0.947], ["O", 0.6887, 0.3301, 0.643], ["O", 0.8489, 0.4955, 0.9115], ["O", 0.0349, 0.0672, 0.9553], ["Al", 0.3799, 0.5005, 0.8402], ["O", 0.3735, 0.017, 0.8832], ["O", 0.8742, 0.162, 0.644], ["O", 0.0214, 0.5139, 0.9616], ["N", 0.3543, 0.3867, 0.808], ["O", 0.5261, 0.6741, 0.6878], ["O", 0.8893, 0.8282, 0.9279], ["N", 0.8203, 0.3332, 0.7965], ["Al", 0.8085, 0.4957, 0.6598], ["B", 0.7481, 0.9159, 0.7221], ["Al", 0.0428, 0.2401, 0.9468], ["N", 0.5796, 0.3568, 0.8106], ["O", 0.7084, 0.1522, 0.9071], ["Al", 0.1727, 0.3253, 0.7974], ["N", 0.5366, 0.9973, 0.9593], ["O", 0.5305, 0.7962, 0.8171], ["O", 0.3575, 0.3946, 0.6893], ["O", 0.4866, 0.0182, 0.7256], ["Al", 0.7156, 0.664, 0.8665], ["N", 0.1432, 0.2857, 0.6456], ["O", 0.0495, 0.3214, 0.8229], ["B", 0.9485, 0.7757, 0.9466], ["Al", 0.6221, 0.2273, 0.7904], ["O", 0.8162, 0.1091, 0.8536], ["O", 0.3537, 0.1609, 0.7654], ["N", 0.34, 0.8496, 0.8222], ["B", 0.0777, 0.4095, 0.8982], ["B", 0.3581, 0.1337, 0.8885], ["B", 0.1426, 0.1441, 0.6483], ["N", 0.3343, 0.7328, 0.9615], ["Al", 0.1075, 0.4874, 0.8422], ["Al", 0.9036, 0.065, 0.7748], ["Al", 0.6253, 0.9619, 0.9002], ["Al", 0.437, 0.9626, 0.8558], ["B", 0.458, 0.2379, 0.7477], ["O", 0.9775, 0.5307, 0.644], ["O", 0.8503, 0.6358, 0.7995], ["B", 0.1105, 0.9125, 0.7127], ["O", 0.7535, 0.3454, 0.8504], ["O", 0.1553, 0.4479, 0.7752], ["N", 0.657, 0.8306, 0.6447], ["B", 0.4545, 0.8564, 0.9471], ["N", 0.5767, 0.177, 0.686], ["O", 0.5976, 0.2757, 0.7514], ["O", 0.0927, 0.1512, 0.7829], ["Al", 0.485, 0.7858, 0.6668], ["Al", 0.6911, 0.9282, 0.835], ["Al", 0.8465, 0.9698, 0.9404], ["O", 0.8931, 0.68, 0.7499], ["Al", 0.2886, 0.5641, 0.7514], ["Al", 0.3196, 0.4654, 0.6607], ["N", 0.9973, 0.0058, 0.6496]]}, "definitions": "The barrier for holes is the channel's valence edge less the insulator's, and that for electrons is the insulator's conduction edge less the channel's. By our own rule, the glass's valence edge passes over one filled level for every 20 anions, which in oxides usually puts it 0.2 to 0.7 eV under the highest, and with nitrogen can put it further. Its conduction edge passes over up to as many empty levels that are spread over fewer than ten atoms.", "run_times": ["r²SCAN and HSE06 on the channel's crystal (4 atoms): 11 s on 16 vCPUs (Intel Xeon).", "melt, quench and vibrations of the glass with PET-MAD, 6 runs (129 atoms): 2,514 to 3,375 s each on 4 vCPUs (AMD EPYC).", "r²SCAN relaxation of the glass in the DFT code, 6 runs (129 atoms): 149 to 229 s each on 16 vCPUs (AMD EPYC, Intel Xeon).", "levels of the glass in the DFT code, once with HSE06 and twice with dielectric-dependent PBE0, 6 runs (129 atoms): 177 to 288 s each on 16 vCPUs (AMD EPYC, Intel Xeon).", "melt and quench of the insulator on the channel with PET-MAD, 10 runs (314 atoms): 921 to 5,056 s each on 16 vCPUs (AMD EPYC, Intel Xeon).", "r²SCAN relaxation of the stack in the DFT code, 10 runs (404 atoms): 384 to 1,443 s each on 16 vCPUs (AMD EPYC, Intel Xeon)."]}